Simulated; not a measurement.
{"formula": "V6MnNi", "space_group": "P4/mmm", "property": "magnetocrystalline anisotropy and orbital moments", "method": {"name": "r²SCAN with spin–orbit coupling, in the projected form, by second variation, summed by tetrahedra, without the spins' canting", "program": "dft", "known_error": "On 20 ferromagnetic metals in our tests, given their measured structures and orders, it had the measured easy direction for 16 and the anisotropy constant within a factor of two for 10, but another order can reverse its sign. r²SCAN has no unique form for spins that can tilt. On 60 random magnets with small cells, in the DFT code but with smearing, older PAW data and coarser k-meshes, the spin–orbit part in its multicollinear form, which we trust less, differed from the projected form's by a median of 21%, and had the other sign for 6."}, "notes": ["The anisotropy is for 0 K, and includes the dipolar energy. We haven't tested the orbital moments against measurements.", "The remaining notes are on the crystal's structure and ground state.", "r²SCAN can give a metal moments that are too large, or that the real one lacks, and can choose the wrong order."], "caution": "Some of these results are doubtful; see the notes after them.", "values": {"anisotropy_constant_MJ_per_m3": -0.0077, "anisotropy_energy_meV_per_magnetic_atom": -0.0007, "easy_plane_at_right_angles_to": "c", "direction_is_clear_of_the_k_point_error": true, "spin_magnetisation_T": 0.06, "orbital_moments_μB": {"spins along c": {"V1": -0.004, "V2": -0.007, "V3": -0.01, "Mn": 0.004, "Ni": 0.01}, "spins along a": {"V1": -0.005, "V2": -0.006, "V3": -0.008, "Mn": 0.005, "Ni": 0.014}}}, "structure": {"cell": {"a": 4.144, "c": 5.876}, "sites": [["V", "1a", 0, 0, 0], ["V", "1d", 0.5, 0.5, 0.5], ["V", "4i", 0, 0.5, 0.2532], ["Mn", "1b", 0, 0, 0.5], ["Ni", "1c", 0.5, 0.5, 0]], "relaxed_in": "r²SCAN", "starting_structure": "a calculated one from the Open Quantum Materials Database"}, "ground_state": {"method": "r²SCAN", "program": "dft", "energy_above_hull_meV_per_atom": 63, "magnetic_order": "ferrimagnetic"}, "notes_on_the_results": {"notes": ["In the calculated order, spins are opposed in all of the Mn–V3 pairs at 2.53 Å and in all of the V2–V3 pairs at 2.53 Å. An element's sites are numbered as they come in the structure. The real crystal's pattern can be another.", "Spin–orbit coupling is added to the collinear state by second variation. In r²SCAN the spin moments within atomic spheres are V1 0.97, V2 1.01, V3 −0.71, Mn 1.75, Ni −0.27 μB. The magnetic atoms are taken to be those of V1, V2, V3 and Mn.", "The spins lie in the plane at right angles to c. Along c they cost 0.0007 meV per magnetic atom more, so K = −0.0077 MJ/m³, to within about 0.0034 from the k-points and how they are summed.", "In meV per magnetic atom, the energy along a less that along c is made of +0.0003 from spin–orbit coupling in second variation with smearing, −0.0001 from removing the smearing and −0.0009 from the dipolar fields between the atoms (without a sample's shape). Half the change in each element's spin–orbit energy is V +0.0043, Mn +0.0001, Ni −0.0040. That splits what two elements cause together equally between them, and would add up to the first part if second order were exact.", "Orbital moments are means over a site's atoms, projected on orthogonalised (Löwdin) atomic orbitals, in second variation, and positive where parallel to the atom's spin.", "The anisotropy field 2|K|/M would be 0.302 T, but no field, magnetic hardness or energy product is given as a value where μ₀M is under 0.2 T.", "The elements' parts nearly cancel, so second variation may be far off a self-consistent result.", "The dipolar part is summed over the spin density of the run without spin–orbit coupling. It leaves out each atom's field on itself, taking an atom to be all the points that lie nearest to it.", "In its projected form, r²SCAN sees the spin density only along the direction that is being tested, so a tilt of the spins away from that direction has no exchange field. Symmetry lets the spins cant when they lie along some of these directions. The projected form leaves out the energy of that canting, which can exceed the whole anisotropy, and reverse its sign.", "The finest k-mesh has 4,536 points. The directions' energies are summed on it by tetrahedra, which have no smearing but converge more slowly with the k-mesh. The density, the spin and orbital moments and the elements' shares have a Gaussian smearing of 0.1 eV. The PAW data and the cutoff, of 528 eV, are the defaults of the DFT code.", "The remaining notes are on the crystal's structure and ground state.", "Another structure of this formula, one built by analogy with a form of V₆FeNi, in space group Pm-3, lies 42 meV per atom below the crystal."]}, "run_times": {"this_property": ["r²SCAN single point (8 atoms, 567 k-points, spin-polarised): 23 s on 4 vCPUs (Intel Xeon).", "NumPy and SciPy, dipolar sum over the spin density: 4 s on 4 vCPUs (Intel Xeon).", "r²SCAN single point with force-theorem magnetic anisotropy, continued from the converged state (8 atoms, 567 k-points, 4,536-point k-mesh for the non-self-consistent bands, spin-polarised): 3.2 min on 4 vCPUs (Intel Xeon).", "Together these used 15 vCPU-minutes."]}}